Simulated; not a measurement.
{"formula": "Sc2InIO8", "space_group": "Cmmm", "property": "refractive index and optical absorption", "method": {"name": "r²SCAN by independent particles, moved to HSE06's gap, without excitons, local fields, phonons or spin–orbit coupling", "program": "dft", "known_error": "In our tests on 54 crystals with direct gaps over 1.2 eV, it missed the refractive index measured below the gap by 3% on average, while Abbe numbers were about a quarter too high, and absorption near the edge was often only half the measured."}, "notes": ["If p, d or f levels of I form a band edge, spin–orbit coupling mixes them, which can brighten a weak or forbidden transition, though not one that parity forbids, and can shrink the spread between polarisations.", "The onsets share the error of HSE06's gap. In our tests on 31 oxides and halides of Zn, Cd, Ga, In, Ge, Sn or Sb, HSE06's gap was nearly always narrower than the measured one, by 0.55 eV on average.", "The remaining notes are on the crystal's structure and ground state.", "The gap of an oxide of Zn, Cd, In or tetravalent Sn in r²SCAN is often half the real one."], "structure": {"cell": {"a": 6.625, "b": 6.818, "c": 6.439}, "sites": [["Sc", "4k", 0, 0, 0.2432], ["In", "2b", 0.5, 0, 0], ["I", "2c", 0.5, 0, 0.5], ["O", "4g", 0.1912, 0, 0], ["O", "4h", 0.2168, 0, 0.5], ["O", "8n", 0, 0.3119, 0.2854]], "relaxed_in": "r²SCAN", "starting_structure": "a calculated one from the Alexandria database"}, "values": {"refractive_index_at_long_wavelengths": 1.96, "electronic_permittivity": 3.82, "refractive_index_at_589_nm": 1.99, "refractive_index_at_589_nm_by_polarisation": {"along a": 2.0, "along b": 1.92, "along c": 2.06}, "birefringence_at_long_wavelengths": 0.128, "birefringence_at_589_nm": 0.134, "abbe_number": 34, "onset_of_direct_absorption_at_1_per_μm_eV": 4.28, "onset_above_band_gap_eV": 0.84, "onset_of_direct_absorption_at_10_per_μm_eV": 4.76, "direct_absorption_at_589_nm_per_μm": 0, "efficiency_of_an_ideal_solar_cell_0.5_μm_thick_by_direct_absorption_percent": 0.0}, "ground_state": {"method": "r²SCAN", "program": "dft", "energy_above_hull_meV_per_atom": 0, "magnetic_order": "none"}, "notes_on_the_results": {"notes": ["Every transition is moved up by 1.15 eV, which makes the least direct gap 3.44 eV, as in HSE06. That is also its band gap.", "The transition across r²SCAN's least direct gap, at Γ, is forbidden or nearly so: its Kane energy 2|p|²/m is under 0.01 eV. The first transition at that point whose mean Kane energy is 1 eV or more lies 0.80 eV higher.", "Direct absorption that is under 1 per μm, but can still matter in a thick piece, begins at the least direct gap of 3.44 eV.", "Some polarisation reaches 1 per μm at 4.24 eV, and at 4.38 eV all of them do, a spread of 0.14 eV. By axis, it is first reached at 4.32 eV along a, 4.24 eV along b and 4.38 eV along c.", "Up to 10 eV, the mean ε₂, smoothed by 0.1 eV, has peaks of 1.8 at 5.2 eV, 5.0 at 7.8 eV and 4.6 at 9.5 eV."]}, "run_times": {"this_property": ["HSE06 single point with band energies (12 atoms, 64 k-points, bands at 1 k-point): 23 s on 16 vCPUs (AMD EPYC).", "r²SCAN single point with independent-particle optics (12 atoms, 108 k-points, 94 bands, k·p interpolation between the k-points): 86 s on 4 vCPUs (Intel Xeon).", "r²SCAN single point with independent-particle optics (12 atoms, 108 k-points, 1 k-point for the optics, 28 empty bands): 22 s on 4 vCPUs (Intel Xeon).", "Together these used 13 vCPU-minutes."]}}